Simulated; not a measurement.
{"series": "Loss of CH2Ph from Si(CH2Ph)Z3 as a radical, in the gas", "what_changes": "the ligand Z, which stays", "about": "These values are gathered from the members' own records, and the series may have further members that aren't given here. A pair of members is compared in the methods that have both. The methods disagree on it if two put it in opposite orders, each by more than any stated margin, and it's otherwise too close to tell if one is within that margin. Signs are counted likewise. A percentage is null where the mean size is within the margin. Agreement between methods doesn't show that they're right.", "quantities": [{"quantity": "the reaction's enthalpy at 298 K, in kJ/mol", "methods_and_checks": ["Single points, in Gaussian bases, on PBE0-D3(BJ) structures, with shared vibrational and spin–orbit terms. CCSD(T) is in a triple-zeta basis, with MP2's correction to quadruple zeta. A member may never have been made. The check that follows covers only the members that are marked as within it. On 36 measured main-group bond enthalpies (nearly all to H, halogens or alkyls, and none of them to Ga or In), ωB97M-V is off by a mean of 10 kJ/mol (3.1%), and passes the marks that were set beforehand."], "members": [{"member": "SiH3(CH2Ph) (Z = H)", "note": "It's within the check.", "ωB97M-V": 319.5, "PBE0-D3(BJ)": 299.3, "r²SCAN-D4": 280.0, "ωB97M(2)": 321.6, "CCSD(T)": 312.0}, {"member": "SiMe3(CH2Ph) (Z = Me)", "note": "It's within the check.", "ωB97M-V": 344.4, "PBE0-D3(BJ)": 319.0, "r²SCAN-D4": 301.2, "ωB97M(2)": 344.2, "CCSD(T)": 335.8}, {"member": "Si(CH2Ph)F3 (Z = F)", "note": "It's within the check.", "ωB97M-V": 372.5, "PBE0-D3(BJ)": 348.7, "r²SCAN-D4": 331.1, "ωB97M(2)": 369.8, "CCSD(T)": 365.7}, {"member": "Si(CH2Ph)Cl3 (Z = Cl)", "note": "It's within the check.", "ωB97M-V": 344.4, "PBE0-D3(BJ)": 320.9, "r²SCAN-D4": 300.1, "ωB97M(2)": 348.0, "CCSD(T)": 339.8}, {"member": "Si(CH2Ph)(NMe2)3 (Z = NMe2, dimethylamido)", "note": "It's within the check.", "ωB97M-V": 348.0, "PBE0-D3(BJ)": 318.6, "r²SCAN-D4": 296.5, "ωB97M(2)": 345.5, "CCSD(T)": 338.2}, {"member": "Si(CH2Ph)(OMe)3 (Z = OMe, methoxo)", "note": "It's within the check.", "ωB97M-V": 364.4, "PBE0-D3(BJ)": 337.4, "r²SCAN-D4": 317.1, "ωB97M(2)": 361.8, "CCSD(T)": 356.3}], "agreement": {"margin": 4.0, "all methods": {"on_each_member's_sign": {"agree": 6, "disagree": 0}, "on_each_pair's_order": {"agree": 12, "disagree": 0, "too_close_to_tell": 3}}, "PBE0-D3(BJ) against ωB97M-V": {"on_each_member's_sign": {"agree": 6, "disagree": 0}, "on_each_pair's_order": {"agree": 12, "disagree": 0, "too_close_to_tell": 3}, "mean_difference": -24.9, "mean_absolute_difference_as_percent_of_the_mean_size": 7.1, "mean_absolute_difference_in_changes_between_members_as_percent_of_their_mean_size": 17.7}, "r²SCAN-D4 against ωB97M-V": {"on_each_member's_sign": {"agree": 6, "disagree": 0}, "on_each_pair's_order": {"agree": 12, "disagree": 0, "too_close_to_tell": 3}, "mean_difference": -44.5, "mean_absolute_difference_as_percent_of_the_mean_size": 12.8, "mean_absolute_difference_in_changes_between_members_as_percent_of_their_mean_size": 24.0}, "ωB97M(2) against ωB97M-V": {"on_each_member's_sign": {"agree": 6, "disagree": 0}, "on_each_pair's_order": {"agree": 12, "disagree": 0, "too_close_to_tell": 3}, "mean_difference": -0.383, "mean_absolute_difference_as_percent_of_the_mean_size": 0.7, "mean_absolute_difference_in_changes_between_members_as_percent_of_their_mean_size": 14.6}, "CCSD(T) against ωB97M-V": {"on_each_member's_sign": {"agree": 6, "disagree": 0}, "on_each_pair's_order": {"agree": 12, "disagree": 0, "too_close_to_tell": 3}, "mean_difference": -7.57, "mean_absolute_difference_as_percent_of_the_mean_size": 2.2, "mean_absolute_difference_in_changes_between_members_as_percent_of_their_mean_size": 9.7}}}, {"quantity": "the length of the bond that breaks, in Å", "methods_and_checks": ["Relaxed in PBE0-D3(BJ), in the DFT code. On 33 measured gas-phase bond lengths, PBE0-D3(BJ) is off by a mean of 0.009 Å (0.5%), and passes the marks that were set beforehand."], "members": [{"member": "SiH3(CH2Ph) (Z = H)", "PBE0-D3(BJ)": 1.885}, {"member": "SiMe3(CH2Ph) (Z = Me)", "PBE0-D3(BJ)": 1.896}, {"member": "Si(CH2Ph)F3 (Z = F)", "PBE0-D3(BJ)": 1.84}, {"member": "Si(CH2Ph)Cl3 (Z = Cl)", "PBE0-D3(BJ)": 1.859}, {"member": "Si(CH2Ph)(NMe2)3 (Z = NMe2, dimethylamido)", "PBE0-D3(BJ)": 1.892}, {"member": "Si(CH2Ph)(OMe)3 (Z = OMe, methoxo)", "PBE0-D3(BJ)": 1.865}]}]}